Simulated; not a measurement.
{"material": "amorphous La₀.₉Tm₀.₁O₁.₅ on AlGaAs₂", "family": "amorphous insulators on silicon, germanium and other cubic channels", "design": {"channel": "AlGaAs2", "host": "La", "guest": "Tm", "share": 0.1, "nitrogen": 0}, "what": "one periodic stack of amorphous La₀.₉Tm₀.₁O₁.₅ and AlGaAs₂(001), with two interfaces", "formula": "Al24Ga24La43Tm5As40O84", "method": "A stack is periodic, with two abrupt interfaces on AlGaAs₂(001), and has no native oxide, interlayer, hydrogen or fixed charge. Both of the channel's faces end in Al and Ga. The insulator has just enough extra anions to take the electrons of the faces' cut bonds. The channel is an unstrained, ordered cell of eight atoms, and not a random alloy. The insulator was melted and quenched between the faces by the learned potential PET-MAD, with every mass set to 25 u, under restraints that keep the channel whole, its back bonds free of anions, the anions apart and the film unpolarised. Then r²SCAN relaxed it for up to about eight steps at one k-point, with the channel's inner planes held, and lined up the two sides by the potentials at their atoms. The insulator's edges are medians over 6 cells of the glass alone, which PET-MAD quenched and r²SCAN relaxed. They are from PBE0 with 1/ε∞ of exact exchange, in one snapshot of PET-MAD's zero-point and 300 K vibrations. The channel's edges are HSE06's at r²SCAN's lattice, with the valence edge raised as spin–orbit coupling raises r²SCAN's. The code is our DFT code, but for the channel's lattice and spin–orbit shift and the glass's ε∞, which are VASP's.", "check_against_measurements": {"summary": "This method failed its check, against internal photoemission from one group on 12 channels and photoemission from seven groups on silicon. Between channels, a change in the insulator's conduction edge over the channel's valence edge was 0.68 eV off (root mean square), where 0.5 was allowed and predicting no change gives 0.70. A change of insulator was 0.69 eV off for electrons, against 0.64, and 0.87 for holes, against 0.92. Without silica, both were about twice as far off as predicting no change. Against internal photoemission, the conduction edges of insulators other than silica lay 0.5 eV too low on silicon, on average, and 0.5 eV too high on germanium. Barriers for holes were 0.7 eV too high on average, and Al₂O₃'s and HfO₂'s on silicon 0.9 to 2.3 eV too high. Nine of the alloy channels weren't compared, SiGe among them. The channel's gap, which the barrier for electrons subtracts, is unchecked, as are the density, the permittivity and the bonds.", "properties": {}}, "known_limit": "Where our DFT code holds a lanthanide's 4f shell in the core, it uses pslibrary's PAW files with an added f projector. That projector was set by agreement with VASP, so a repeat in VASP isn't wholly independent.", "caveats": ["The potential feels no long-range field, and it sets where the ions near the interface end up, and so the interface's dipole. Melting eight pairs again in r²SCAN moved their mean barriers by up to 0.7 eV, and the standard errors leave that out.", "A stack has a gap if r²SCAN gives it over 0.3 eV at its one k-point. The others are averaged in, and the mean is unsound if they are the majority.", "The learned potential treated Tm as Lu. DFT has Tm with its 4f shell in the core, so the edges leave out any 4f levels.", "By our own rule, a cell is partly crystallised if its cations' strongest Bragg peak is over half a perfect crystal's. Glassy ones have 0.15 to 0.4 of it, and some lie between.", "The hybrid's gaps of these glasses can miss those of real films by about 2 eV either way. Silica's is 9.9 eV against a measured 8.9 (Afanas'ev and Stesmans, 2000)."], "this_stack": {"electron_barrier_ev": 1.143, "hole_barrier_ev": 2.205, "r2scan_gap_at_one_k_point_ev": 2.202}, "mean_of_all_stacks": {"electron_barrier_ev": 1.108, "hole_barrier_ev": 2.237, "percent_with_a_gap": 100.0}, "partly_crystallised": false, "strongest_bragg_peak_of_the_cations": 0.427, "mean_atom_of_the_channel_faces": {"bonds_to_insulator_anions": 2.0, "bonds_to_insulator_cations": 0.0, "bonds_along_the_face": 0.0, "share_with_under_four_bonds": 0.0}, "largest_force_left_ev_angstrom": 0.107, "quench_ps": 14.7, "structure_from_learned_potential": {"lattice_angstrom": [[11.347, 0.0, 0.0], [0.0, 11.347, 0.0], [0.0, 0.0, 33.636]], "sites_fractional": [["Al", 0.9844, 0.9861, 0.4279], ["Ga", 0.2698, 0.2805, 0.4151], ["Al", 0.0375, 0.5239, 0.4291], ["Ga", 0.2392, 0.7503, 0.4129], ["Al", 0.537, 0.0392, 0.4228], ["Ga", 0.7493, 0.237, 0.4219], ["Al", 0.4722, 0.4989, 0.4249], ["Ga", 0.7737, 0.787, 0.4204], ["As", 0.1189, 0.383, 0.3789], ["As", 0.3818, 0.1289, 0.3801], ["As", 0.119, 0.8894, 0.3789], ["As", 0.3801, 0.6308, 0.3764], ["As", 0.6279, 0.3847, 0.3855], ["As", 0.8823, 0.1221, 0.3802], ["As", 0.6267, 0.8854, 0.3795], ["As", 0.8808, 0.6259, 0.3862], ["Al", 0.0002, 0.2497, 0.3373], ["Ga", 0.2532, 0.0041, 0.3372], ["Al", 0.9995, 0.7503, 0.3389], ["Ga", 0.2518, 0.5036, 0.3362], ["Al", 0.5077, 0.2589, 0.3388], ["Ga", 0.7546, 0.0046, 0.3365], ["Al", 0.5062, 0.755, 0.3365], ["Ga", 0.7526, 0.5027, 0.3408], ["As", 0.1246, 0.125, 0.2952], ["As", 0.3754, 0.375, 0.2952], ["As", 0.1246, 0.625, 0.2952], ["As", 0.3754, 0.875, 0.2952], ["As", 0.6246, 0.125, 0.2952], ["As", 0.8754, 0.375, 0.2952], ["As", 0.6246, 0.625, 0.2952], ["As", 0.8754, 0.875, 0.2952], ["Al", 0.0, 0.0, 0.253], ["Ga", 0.25, 0.25, 0.253], ["Al", 0.0, 0.5, 0.253], ["Ga", 0.25, 0.75, 0.253], ["Al", 0.5, 0.0, 0.253], ["Ga", 0.75, 0.25, 0.253], ["Al", 0.5, 0.5, 0.253], ["Ga", 0.75, 0.75, 0.253], ["As", 0.1246, 0.375, 0.2108], ["As", 0.3754, 0.125, 0.2108], ["As", 0.1246, 0.875, 0.2108], ["As", 0.3754, 0.625, 0.2108], ["As", 0.6246, 0.375, 0.2108], ["As", 0.8754, 0.125, 0.2108], ["As", 0.6246, 0.875, 0.2108], ["As", 0.8754, 0.625, 0.2108], ["Al", 0.0, 0.25, 0.1687], ["Ga", 0.25, 0.0, 0.1687], ["Al", 0.0, 0.75, 0.1687], ["Ga", 0.25, 0.5, 0.1687], ["Al", 0.5, 0.25, 0.1687], ["Ga", 0.75, 0.0, 0.1687], ["Al", 0.5, 0.75, 0.1687], ["Ga", 0.75, 0.5, 0.1687], ["As", 0.1246, 0.125, 0.1265], ["As", 0.3754, 0.375, 0.1265], ["As", 0.1246, 0.625, 0.1265], ["As", 0.3754, 0.875, 0.1265], ["As", 0.6246, 0.125, 0.1265], ["As", 0.8754, 0.375, 0.1265], ["As", 0.6246, 0.625, 0.1265], ["As", 0.8754, 0.875, 0.1265], ["Al", 0.9976, 0.0032, 0.0838], ["Ga", 0.2499, 0.2523, 0.0835], ["Al", 0.0057, 0.4948, 0.0833], ["Ga", 0.2536, 0.7477, 0.083], ["Al", 0.5018, 0.9979, 0.0832], ["Ga", 0.7545, 0.2462, 0.0843], ["Al", 0.4944, 0.5055, 0.0841], ["Ga", 0.7504, 0.7498, 0.0835], ["As", 0.1298, 0.3757, 0.0366], ["As", 0.3803, 0.1288, 0.0415], ["As", 0.1254, 0.8757, 0.0437], ["As", 0.376, 0.6256, 0.0358], ["As", 0.6241, 0.3754, 0.0466], ["As", 0.883, 0.1334, 0.0378], ["As", 0.6249, 0.873, 0.0375], ["As", 0.8805, 0.6206, 0.0422], ["Al", 0.0343, 0.2302, 0.9921], ["Ga", 0.2318, 0.0193, 0.0035], ["Al", 0.9881, 0.7653, 0.0023], ["Ga", 0.2738, 0.477, 0.9914], ["Al", 0.4932, 0.2754, 0.0018], ["Ga", 0.7795, 0.9829, 0.999], ["Al", 0.5297, 0.7178, 0.9922], ["Ga", 0.7357, 0.5055, 0.0056], ["La", 0.4472, 0.5397, 0.5796], ["La", 0.227, 0.6355, 0.4996], ["La", 0.9143, 0.8583, 0.9158], ["O", 0.7687, 0.3974, 0.8755], ["O", 0.5427, 0.3753, 0.5309], ["O", 0.2735, 0.4597, 0.5359], ["O", 0.5427, 0.5045, 0.7016], ["O", 0.4506, 0.9008, 0.6939], ["O", 0.8081, 0.5895, 0.5367], ["O", 0.2372, 0.3042, 0.8915], ["O", 0.3584, 0.8645, 0.8029], ["O", 0.5352, 0.7664, 0.6145], ["O", 0.9577, 0.602, 0.6172], ["La", 0.4542, 0.6764, 0.8112], ["La", 0.6434, 0.884, 0.7448], ["La", 0.1349, 0.5268, 0.7593], ["La", 0.6226, 0.3338, 0.8302], ["O", 0.8563, 0.3881, 0.5823], ["O", 0.088, 0.8697, 0.6927], ["O", 0.5648, 0.209, 0.9613], ["La", 0.1448, 0.6875, 0.6572], ["O", 0.4315, 0.2257, 0.7991], ["La", 0.1057, 0.0671, 0.6699], ["O", 0.4196, 0.0786, 0.9021], ["La", 0.1275, 0.134, 0.9014], ["O", 0.8497, 0.8678, 0.544], ["O", 0.633, 0.0533, 0.698], ["O", 0.6338, 0.5194, 0.6149], ["La", 0.6416, 0.9313, 0.6422], ["O", 0.0377, 0.0659, 0.6021], ["O", 0.4496, 0.3526, 0.6132], ["O", 0.7661, 0.3937, 0.6951], ["O", 0.202, 0.8292, 0.6105], ["O", 0.8325, 0.2889, 0.4661], ["La", 0.5022, 0.7749, 0.4838], ["La", 0.7637, 0.6533, 0.6029], ["La", 0.3891, 0.8776, 0.5815], ["O", 0.385, 0.7116, 0.5387], ["O", 0.6512, 0.1213, 0.4436], ["O", 0.113, 0.9077, 0.904], ["O", 0.2735, 0.0788, 0.7178], ["La", 0.215, 0.1749, 0.7818], ["O", 0.2136, 0.5338, 0.9432], ["O", 0.2654, 0.164, 0.6397], ["O", 0.2779, 0.7031, 0.8712], ["O", 0.7981, 0.7405, 0.7692], ["La", 0.2827, 0.8754, 0.737], ["O", 0.4795, 0.0365, 0.6196], ["O", 0.2514, 0.3756, 0.7268], ["O", 0.0718, 0.7173, 0.7912], ["O", 0.9815, 0.2883, 0.9474], ["La", 0.2714, 0.0325, 0.4787], ["La", 0.8983, 0.6657, 0.8285], ["O", 0.3254, 0.5739, 0.6342], ["O", 0.4722, 0.2742, 0.6928], ["O", 0.4849, 0.778, 0.947], ["O", 0.6312, 0.6091, 0.9803], ["O", 0.5298, 0.7142, 0.7513], ["O", 0.8273, 0.0095, 0.7548], ["O", 0.0393, 0.7122, 0.9564], ["O", 0.6983, 0.7747, 0.6789], ["O", 0.7453, 0.0184, 0.9454], ["La", 0.1913, 0.1923, 0.5735], ["O", 0.9217, 0.8736, 0.8434], ["O", 0.3852, 0.3775, 0.4363], ["O", 0.2186, 0.9849, 0.5414], ["O", 0.7806, 0.2405, 0.7918], ["O", 0.3142, 0.9399, 0.9655], ["Tm", 0.8756, 0.7325, 0.5035], ["La", 0.5094, 0.9918, 0.9532], ["La", 0.7132, 0.9995, 0.5058], ["Tm", 0.6039, 0.3737, 0.6573], ["O", 0.3647, 0.1838, 0.5315], ["O", 0.2928, 0.806, 0.4621], ["La", 0.437, 0.3931, 0.751], ["O", 0.6446, 0.1623, 0.8672], ["La", 0.4714, 0.6853, 0.6801], ["O", 0.0299, 0.5134, 0.8693], ["O", 0.0249, 0.4603, 0.4764], ["O", 0.8966, 0.5029, 0.7854], ["O", 0.0523, 0.6999, 0.5281], ["O", 0.5658, 0.9236, 0.5386], ["O", 0.9432, 0.1996, 0.6749], ["O", 0.2727, 0.6854, 0.7113], ["O", 0.8876, 0.8687, 0.986], ["O", 0.0275, 0.2667, 0.5373], ["O", 0.6858, 0.216, 0.6285], ["La", 0.7414, 0.3892, 0.5201], ["O", 0.3906, 0.3671, 0.9773], ["La", 0.0273, 0.4799, 0.5595], ["La", 0.9354, 0.3482, 0.8298], ["O", 0.0527, 0.0683, 0.4645], ["La", 0.534, 0.1965, 0.5765], ["La", 0.4264, 0.2858, 0.9123], ["O", 0.62, 0.9494, 0.8106], ["La", 0.7956, 0.0478, 0.8266], ["O", 0.7281, 0.1732, 0.5435], ["La", 0.967, 0.86, 0.7501], ["La", 0.7796, 0.1849, 0.7199], ["La", 0.8656, 0.1939, 0.5957], ["La", 0.4546, 0.0448, 0.836], ["O", 0.9268, 0.1604, 0.8731], ["O", 0.5927, 0.5017, 0.7902], ["O", 0.0543, 0.5339, 0.6965], ["O", 0.1412, 0.6341, 0.4348], ["La", 0.2514, 0.7616, 0.937], ["O", 0.8926, 0.8765, 0.4477], ["O", 0.1169, 0.9781, 0.7743], ["Tm", 0.4265, 0.0959, 0.6795], ["O", 0.2292, 0.0734, 0.8414], ["Tm", 0.0239, 0.2612, 0.4761], ["Tm", 0.3759, 0.3467, 0.5004], ["La", 0.9452, 0.4167, 0.6594], ["La", 0.9873, 0.5121, 0.9365], ["La", 0.2332, 0.494, 0.8645], ["O", 0.133, 0.1215, 0.9757], ["O", 0.7086, 0.7634, 0.4712], ["La", 0.6682, 0.5531, 0.9129], ["O", 0.8357, 0.6677, 0.8998], ["O", 0.4752, 0.5729, 0.4696], ["La", 0.0606, 0.8856, 0.5671], ["O", 0.4702, 0.9771, 0.4636], ["O", 0.2208, 0.2429, 0.4671], ["O", 0.3219, 0.5363, 0.7975], ["O", 0.7859, 0.444, 0.9566], ["O", 0.1107, 0.3671, 0.614], ["La", 0.1625, 0.8705, 0.8361], ["La", 0.7201, 0.5648, 0.7415], ["La", 0.2865, 0.3736, 0.6575], ["O", 0.1211, 0.3474, 0.8029], ["O", 0.5068, 0.4518, 0.8797], ["La", 0.78, 0.2257, 0.924]]}, "structure_after_r2scan": {"lattice_angstrom": [[11.347, 0.0, 0.0], [0.0, 11.347, 0.0], [0.0, 0.0, 33.636]], "sites_fractional": [["Al", 0.9822, 0.9782, 0.427], ["Ga", 0.2669, 0.2832, 0.4163], ["Al", 0.0296, 0.5192, 0.4287], ["Ga", 0.2336, 0.7435, 0.4148], ["Al", 0.5255, 0.0318, 0.4206], ["Ga", 0.7421, 0.2273, 0.4211], ["Al", 0.487, 0.4828, 0.4252], ["Ga", 0.7637, 0.7915, 0.4178], ["As", 0.1177, 0.3834, 0.3787], ["As", 0.3745, 0.1309, 0.3799], ["As", 0.1197, 0.8836, 0.3787], ["As", 0.3829, 0.626, 0.3805], ["As", 0.6268, 0.3729, 0.3822], ["As", 0.8814, 0.1187, 0.3803], ["As", 0.622, 0.8875, 0.3761], ["As", 0.8725, 0.6241, 0.3863], ["Al", 0.9994, 0.2486, 0.3376], ["Ga", 0.2508, 0.0023, 0.3372], ["Al", 0.9963, 0.747, 0.3392], ["Ga", 0.2527, 0.5041, 0.3372], ["Al", 0.5032, 0.2534, 0.3377], ["Ga", 0.7544, 0.0048, 0.3356], ["Al", 0.502, 0.7509, 0.3369], ["Ga", 0.7509, 0.5008, 0.3399], ["As", 0.1246, 0.125, 0.2952], ["As", 0.3754, 0.375, 0.2952], ["As", 0.1246, 0.625, 0.2952], ["As", 0.3754, 0.875, 0.2952], ["As", 0.6246, 0.125, 0.2952], ["As", 0.8754, 0.375, 0.2952], ["As", 0.6246, 0.625, 0.2952], ["As", 0.8754, 0.875, 0.2952], ["Al", 0.0, 0.0, 0.253], ["Ga", 0.25, 0.25, 0.253], ["Al", 0.0, 0.5, 0.253], ["Ga", 0.25, 0.75, 0.253], ["Al", 0.5, 0.0, 0.253], ["Ga", 0.75, 0.25, 0.253], ["Al", 0.5, 0.5, 0.253], ["Ga", 0.75, 0.75, 0.253], ["As", 0.1246, 0.375, 0.2108], ["As", 0.3754, 0.125, 0.2108], ["As", 0.1246, 0.875, 0.2108], ["As", 0.3754, 0.625, 0.2108], ["As", 0.6246, 0.375, 0.2108], ["As", 0.8754, 0.125, 0.2108], ["As", 0.6246, 0.875, 0.2108], ["As", 0.8754, 0.625, 0.2108], ["Al", 0.0, 0.25, 0.1687], ["Ga", 0.25, 0.0, 0.1687], ["Al", 0.0, 0.75, 0.1687], ["Ga", 0.25, 0.5, 0.1687], ["Al", 0.5, 0.25, 0.1687], ["Ga", 0.75, 0.0, 0.1687], ["Al", 0.5, 0.75, 0.1687], ["Ga", 0.75, 0.5, 0.1687], ["As", 0.1246, 0.125, 0.1265], ["As", 0.3754, 0.375, 0.1265], ["As", 0.1246, 0.625, 0.1265], ["As", 0.3754, 0.875, 0.1265], ["As", 0.6246, 0.125, 0.1265], ["As", 0.8754, 0.375, 0.1265], ["As", 0.6246, 0.625, 0.1265], ["As", 0.8754, 0.875, 0.1265], ["Al", 0.9972, 0.0017, 0.0839], ["Ga", 0.2487, 0.2519, 0.0841], ["Al", 0.0053, 0.4941, 0.0837], ["Ga", 0.2533, 0.7472, 0.0835], ["Al", 0.5007, 0.9976, 0.0834], ["Ga", 0.755, 0.2453, 0.0851], ["Al", 0.4941, 0.5051, 0.084], ["Ga", 0.7487, 0.7502, 0.0838], ["As", 0.126, 0.3714, 0.0381], ["As", 0.3746, 0.1252, 0.0434], ["As", 0.1222, 0.8711, 0.0447], ["As", 0.3725, 0.6243, 0.037], ["As", 0.6214, 0.3698, 0.0481], ["As", 0.8796, 0.1304, 0.039], ["As", 0.6195, 0.8704, 0.0384], ["As", 0.8764, 0.6176, 0.0439], ["Al", 0.0315, 0.2236, 0.9938], ["Ga", 0.2308, 0.0118, 0.0042], ["Al", 0.9821, 0.7615, 0.0041], ["Ga", 0.2687, 0.4743, 0.9936], ["Al", 0.4879, 0.269, 0.0043], ["Ga", 0.7733, 0.98, 0.0009], ["Al", 0.5244, 0.7157, 0.9931], ["Ga", 0.7315, 0.5014, 0.0076], ["La", 0.4167, 0.5287, 0.5849], ["La", 0.1932, 0.6381, 0.5034], ["La", 0.899, 0.8526, 0.9182], ["O", 0.7529, 0.3938, 0.878], ["O", 0.5078, 0.3735, 0.5348], ["O", 0.2387, 0.4534, 0.5381], ["O", 0.5151, 0.4943, 0.7057], ["O", 0.4207, 0.8893, 0.6963], ["O", 0.7491, 0.6028, 0.5279], ["O", 0.2237, 0.2994, 0.8956], ["O", 0.3337, 0.8635, 0.8054], ["O", 0.4952, 0.7516, 0.6189], ["O", 0.9404, 0.5786, 0.6189], ["La", 0.4273, 0.6711, 0.8162], ["La", 0.6122, 0.8761, 0.7496], ["La", 0.114, 0.5185, 0.7606], ["La", 0.6027, 0.3282, 0.8342], ["O", 0.8194, 0.4034, 0.5708], ["O", 0.0558, 0.8597, 0.6925], ["O", 0.5563, 0.1997, 0.9641], ["La", 0.1169, 0.6725, 0.6578], ["O", 0.4121, 0.2201, 0.8035], ["La", 0.0775, 0.0599, 0.6746], ["O", 0.3954, 0.074, 0.9053], ["La", 0.1125, 0.1297, 0.9027], ["O", 0.8288, 0.8726, 0.541], ["O", 0.6127, 0.0345, 0.6981], ["O", 0.6009, 0.5105, 0.6196], ["La", 0.6162, 0.9023, 0.6451], ["O", 0.0051, 0.0593, 0.6055], ["O", 0.4196, 0.3392, 0.6192], ["O", 0.7405, 0.3863, 0.6995], ["O", 0.1765, 0.7987, 0.6063], ["O", 0.8168, 0.286, 0.4658], ["La", 0.4881, 0.7516, 0.4836], ["La", 0.7509, 0.6075, 0.5961], ["La", 0.3663, 0.8632, 0.581], ["O", 0.3679, 0.687, 0.5377], ["O", 0.6387, 0.1157, 0.4414], ["O", 0.0988, 0.9032, 0.9064], ["O", 0.2516, 0.0677, 0.7203], ["La", 0.1904, 0.1703, 0.7818], ["O", 0.2051, 0.5316, 0.9466], ["O", 0.2429, 0.1474, 0.6425], ["O", 0.2602, 0.6957, 0.8718], ["O", 0.7709, 0.7346, 0.7737], ["La", 0.2558, 0.8632, 0.7396], ["O", 0.4634, 0.0224, 0.62], ["O", 0.2302, 0.353, 0.7324], ["O", 0.051, 0.7136, 0.7919], ["O", 0.9744, 0.2819, 0.9501], ["La", 0.2616, 0.0259, 0.4812], ["La", 0.879, 0.6591, 0.83], ["O", 0.2896, 0.554, 0.6386], ["O", 0.4608, 0.2558, 0.699], ["O", 0.4889, 0.7684, 0.946], ["O", 0.6253, 0.6048, 0.9844], ["O", 0.4952, 0.7072, 0.7554], ["O", 0.7964, 0.9993, 0.7596], ["O", 0.0273, 0.706, 0.958], ["O", 0.6601, 0.756, 0.6889], ["O", 0.7388, 0.0099, 0.947], ["La", 0.1684, 0.1719, 0.5777], ["O", 0.906, 0.8676, 0.8463], ["O", 0.3778, 0.3837, 0.4407], ["O", 0.1926, 0.972, 0.5423], ["O", 0.7579, 0.2303, 0.7955], ["O", 0.3156, 0.9223, 0.9698], ["Tm", 0.8505, 0.7377, 0.5006], ["La", 0.5065, 0.9837, 0.9509], ["La", 0.673, 0.9896, 0.5039], ["Tm", 0.5786, 0.3654, 0.6616], ["O", 0.3405, 0.1723, 0.5337], ["O", 0.28, 0.7979, 0.465], ["La", 0.417, 0.3832, 0.7554], ["O", 0.625, 0.1588, 0.8732], ["La", 0.4414, 0.6723, 0.684], ["O", 0.0112, 0.5064, 0.8717], ["O", 0.0167, 0.4524, 0.4752], ["O", 0.885, 0.4981, 0.7858], ["O", 0.0177, 0.6911, 0.5303], ["O", 0.5301, 0.8925, 0.5358], ["O", 0.93, 0.1938, 0.6911], ["O", 0.2396, 0.6733, 0.7145], ["O", 0.8833, 0.8673, 0.9895], ["O", 0.0115, 0.254, 0.5372], ["O", 0.6778, 0.2275, 0.6275], ["La", 0.6901, 0.416, 0.5068], ["O", 0.3868, 0.3648, 0.9811], ["La", 0.0167, 0.4599, 0.5608], ["La", 0.9143, 0.3431, 0.831], ["O", 0.0467, 0.0619, 0.4638], ["La", 0.5118, 0.1938, 0.5799], ["La", 0.4128, 0.2797, 0.9158], ["O", 0.5957, 0.9417, 0.817], ["La", 0.7724, 0.0395, 0.8306], ["O", 0.6895, 0.1541, 0.5439], ["La", 0.9393, 0.8547, 0.752], ["La", 0.7485, 0.1747, 0.7247], ["La", 0.8372, 0.2001, 0.5859], ["La", 0.4277, 0.0396, 0.8383], ["O", 0.9084, 0.1554, 0.8759], ["O", 0.5749, 0.4947, 0.7935], ["O", 0.0511, 0.5005, 0.695], ["O", 0.1329, 0.6292, 0.4356], ["La", 0.2375, 0.7534, 0.9371], ["O", 0.8916, 0.8658, 0.4448], ["O", 0.0877, 0.9749, 0.775], ["Tm", 0.4051, 0.0814, 0.6809], ["O", 0.2056, 0.07, 0.8425], ["Tm", 0.0084, 0.2547, 0.4753], ["Tm", 0.3439, 0.3381, 0.5039], ["La", 0.9196, 0.3934, 0.6643], ["La", 0.9752, 0.5042, 0.9384], ["La", 0.2136, 0.4812, 0.8645], ["O", 0.1316, 0.1162, 0.9776], ["O", 0.689, 0.7871, 0.4675], ["La", 0.651, 0.5519, 0.9157], ["O", 0.8143, 0.6671, 0.9008], ["O", 0.5481, 0.545, 0.4671], ["La", 0.0302, 0.8792, 0.5693], ["O", 0.4635, 0.9661, 0.4617], ["O", 0.2094, 0.238, 0.4662], ["O", 0.3, 0.5265, 0.7998], ["O", 0.7775, 0.4401, 0.9587], ["O", 0.0744, 0.3392, 0.6158], ["La", 0.1373, 0.8669, 0.8375], ["La", 0.6928, 0.5632, 0.7433], ["La", 0.2525, 0.3592, 0.6628], ["O", 0.1045, 0.3441, 0.808], ["O", 0.4914, 0.446, 0.8834], ["La", 0.7671, 0.2224, 0.926]]}, "definitions": "The barrier for holes is the channel's valence edge less the insulator's, and that for electrons is the insulator's conduction edge less the channel's. By our own rule, the glass's valence edge passes over one filled level for every 20 anions, which in oxides usually puts it 0.2 to 0.7 eV under the highest, and with nitrogen can put it further. Its conduction edge passes over up to as many empty levels that are spread over fewer than ten atoms.", "run_times": ["r²SCAN and HSE06 on the channel's crystal in our DFT code (8 atoms): 41 s on 16 vCPUs (AMD EPYC).", "melt, quench and vibrations of the glass with PET-MAD, 6 runs (95 atoms): 990 to 1,668 s each on 4 vCPUs (AMD EPYC, Intel Xeon).", "r²SCAN relaxation of the glass in our DFT code, 6 runs (95 atoms): 172 to 1,456 s each on 16 vCPUs (AMD EPYC, Intel Xeon).", "levels of the glass in our DFT code, once with HSE06 and twice with dielectric-dependent PBE0, 6 runs (95 atoms): 275 to 495 s each on 16 vCPUs (AMD EPYC, Intel Xeon).", "melt and quench of the insulator on the channel with PET-MAD, 10 runs (220 atoms): 492 to 1,166 s each on 16 vCPUs (AMD EPYC, Intel Xeon).", "r²SCAN relaxation of the stack in our DFT code, 10 runs (220 atoms): 289 to 1,068 s each on 16 vCPUs (AMD EPYC, Intel Xeon)."]}